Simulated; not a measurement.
{"formula": "ScAsS3", "space_group": "Pnma", "property": "phonon spectrum", "method": {"name": "harmonic phonons by finite displacements in r²SCAN+rVV10", "program": "The DFT code for the forces and phonopy 4.13 for the interpolation, with our own scripts for the force constants and sums", "known_error": "In our tests of r²SCAN on insulators without moments, the highest optical frequency at Γ, without any longitudinal shift, was typically 1.3% from the measured one (91 crystals) and the entropy at 298 K 1.2% (62), with nine in ten within about 6 and 4%, but one soft polar mode was 30% too low."}, "notes": ["The force constants are from frozen waves at 8 distinct wavevectors, on a superlattice that is at least 7 Å across.", "The LO–TO splitting is from Born charges and ε∞ found by perturbation theory with r²SCAN.", "The sums over the modes are given whether or not the crystal survives to each temperature, and leave out anharmonicity and thermal expansion.", "An instability between the calculated wavevectors could be missed, as could a weak one to a uniform strain.", "The Debye temperature is that of a Debye spectrum with the same mean frequency, and can lie far from the usual one, which rests on the sound waves.", "The dispersion's lines are in the reciprocal axes of the conventional cell, and run from Γ up to the wave that doubles the primitive cell. A point with * is interpolated, which is least sure for the lowest branches, and can make a real mode imaginary. At ζ = 0 the longitudinal modes have their shift for that direction. On a superlattice under 10 Å across, a low mode with * can be off by half or more, as one was in our test of HfVGe. Here the interpolation may well make the lowest modes too soft.", "Wavevectors q are in the reciprocal axes of the conventional cell."], "caution": "Some of these results are doubtful; see the notes after them.", "structure": {"cell": {"a": 9.532, "b": 3.614, "c": 12.889}, "sites": [["Sc", "4c", 0.1503, 0.25, 0.0364], ["As", "4c", 0.0607, 0.25, 0.639], ["S", "4c", 0.1624, 0.25, 0.478], ["S", "4c", 0.304, 0.25, 0.2062], ["S", "4c", 0.4926, 0.25, 0.6183]], "relaxed_in": "r²SCAN+rVV10", "starting_structure": "a calculated one from the Alexandria database"}, "values": {"has_imaginary_modes": false, "highest_frequency_cm-1": 389, "optical_frequencies_at_gamma_cm-1": [35, 42, 42, 60, 70, 72, 73, 76, 82, 89, 91, 98, 103, 103, 105, 133, 134, 156, 157, 204, 204, 207, 211, 215, 215, 218, 220, 229, 230, 233, 237, 237, 238, 261, 262, 263, 263, 267, 273, 275, 276, 300, 301, 302, 309, 310, 313, 327, 335, 347, 352, 354, 355, 361, 363, 371, 388], "frequencies_at_zone_boundary_cm-1": {"q = (0, 0, 1/2)": [26, 26, 28, 28, 34, 34, 65, 65, 72, 72, 79, 79, 98, 98, 101, 101, 101, 101, 133, 133, 157, 157, 204, 204, 210, 210, 212, 212, 220, 220, 230, 230, 235, 235, 240, 240, 262, 262, 263, 263, 270, 270, 275, 275, 300, 300, 306, 306, 310, 310, 336, 336, 350, 350, 356, 356, 367, 367, 388, 388], "q = (1/2, 0, 0)": [31, 31, 45, 45, 54, 54, 60, 60, 67, 67, 80, 80, 84, 84, 98, 98, 106, 106, 131, 131, 146, 146, 209, 209, 211, 211, 212, 212, 220, 220, 233, 233, 234, 234, 237, 237, 262, 262, 263, 263, 276, 276, 283, 283, 305, 305, 309, 309, 320, 320, 342, 342, 348, 348, 357, 357, 374, 374, 377, 377], "q = (1/2, 0, 1/2)": [32, 32, 40, 40, 56, 56, 57, 57, 71, 71, 79, 79, 88, 88, 98, 98, 103, 103, 131, 131, 146, 146, 210, 210, 210, 210, 211, 211, 221, 221, 233, 233, 235, 235, 237, 237, 262, 262, 263, 263, 276, 276, 283, 283, 305, 305, 306, 306, 322, 322, 344, 344, 352, 352, 353, 353, 365, 365, 382, 382], "q = (1/2, 1/2, 0)": [84, 84, 84, 84, 106, 106, 106, 106, 119, 119, 119, 119, 132, 132, 132, 132, 163, 163, 163, 163, 212, 212, 212, 212, 225, 225, 225, 225, 228, 228, 228, 228, 253, 253, 253, 253, 270, 270, 270, 270, 277, 277, 277, 277, 293, 293, 293, 293, 312, 312, 312, 312, 323, 323, 323, 323, 353, 353, 353, 353], "q = (1/2, 1/2, 1/2)": [84, 84, 84, 84, 106, 106, 106, 106, 119, 119, 119, 119, 132, 132, 132, 132, 162, 162, 162, 162, 212, 212, 212, 212, 225, 225, 225, 225, 228, 228, 228, 228, 253, 253, 253, 253, 269, 269, 269, 269, 277, 277, 277, 277, 292, 292, 292, 292, 312, 312, 312, 312, 325, 325, 325, 325, 353, 353, 353, 353], "q = (0, 1/2, 0)": [84, 84, 85, 85, 101, 101, 109, 109, 118, 118, 118, 118, 127, 127, 130, 130, 169, 169, 173, 173, 207, 207, 213, 213, 218, 218, 225, 225, 230, 230, 237, 237, 248, 248, 249, 249, 264, 264, 269, 269, 277, 277, 277, 277, 294, 294, 295, 295, 311, 311, 313, 313, 318, 318, 331, 331, 349, 349, 356, 356], "q = (0, 1/2, 1/2)": [84, 84, 85, 85, 101, 101, 109, 109, 118, 118, 119, 119, 128, 128, 129, 129, 170, 170, 171, 171, 208, 208, 213, 213, 219, 219, 224, 224, 229, 229, 238, 238, 247, 247, 249, 249, 263, 263, 270, 270, 276, 276, 278, 278, 293, 293, 295, 295, 310, 310, 313, 313, 320, 320, 331, 331, 349, 349, 356, 356]}, "dispersion_cm-1": {"(ζ, 0, 0)": {"ζ = 0": [0, 0, 0, 35, 42, 43, 60, 70, 72, 73, 76, 82, 89, 96, 98, 103, 103, 105, 133, 134, 156, 157, 204, 204, 207, 211, 215, 215, 218, 220, 229, 231, 233, 237, 237, 238, 261, 262, 263, 263, 273, 275, 276, 279, 301, 302, 306, 309, 313, 327, 335, 347, 352, 353, 355, 361, 363, 371, 378, 389], "ζ = 1/4*": [19, 29, 32, 34, 40, 48, 64, 67, 69, 74, 76, 78, 92, 93, 97, 98, 102, 107, 132, 132, 151, 152, 206, 207, 209, 210, 214, 214, 219, 220, 229, 233, 234, 235, 237, 240, 261, 263, 263, 263, 274, 276, 279, 281, 301, 306, 308, 309, 313, 326, 332, 346, 348, 352, 358, 360, 367, 372, 377, 385], "ζ = 1/2": [31, 31, 45, 45, 54, 54, 60, 60, 67, 67, 80, 80, 84, 84, 98, 98, 106, 106, 131, 131, 146, 146, 209, 209, 211, 211, 212, 212, 220, 220, 233, 233, 234, 234, 237, 237, 262, 262, 263, 263, 276, 276, 283, 283, 305, 305, 309, 309, 320, 320, 342, 342, 348, 348, 357, 357, 374, 374, 377, 377]}, "(0, ζ, 0)": {"ζ = 0": [0, 0, 0, 35, 42, 43, 60, 70, 72, 73, 76, 82, 89, 91, 98, 103, 104, 105, 133, 134, 156, 157, 204, 207, 208, 211, 215, 215, 220, 229, 230, 233, 237, 237, 238, 244, 261, 262, 263, 267, 273, 275, 276, 300, 301, 302, 309, 310, 313, 327, 335, 347, 349, 352, 354, 355, 361, 363, 371, 388], "ζ = 1/4*": [35, 41, 56, 61, 68, 72, 82, 87, 88, 95, 95, 96, 128, 129, 130, 134, 138, 141, 164, 167, 200, 202, 202, 206, 214, 215, 216, 221, 229, 232, 236, 239, 247, 247, 255, 262, 268, 268, 270, 275, 276, 280, 280, 289, 301, 302, 305, 308, 309, 316, 318, 319, 331, 331, 333, 338, 347, 351, 352, 360], "ζ = 1/2": [84, 84, 85, 85, 101, 101, 109, 109, 118, 118, 118, 118, 127, 127, 130, 130, 169, 169, 173, 173, 207, 207, 213, 213, 218, 218, 225, 225, 230, 230, 237, 237, 248, 248, 249, 249, 264, 264, 269, 269, 277, 277, 277, 277, 294, 294, 295, 295, 311, 311, 313, 313, 318, 318, 331, 331, 349, 349, 356, 356]}, "(0, 0, ζ)": {"ζ = 0": [0, 0, 0, 36, 42, 43, 70, 72, 73, 76, 77, 82, 89, 91, 98, 103, 103, 105, 133, 134, 156, 157, 204, 204, 207, 211, 215, 215, 218, 220, 229, 230, 233, 237, 237, 240, 261, 262, 263, 263, 267, 273, 275, 276, 300, 302, 302, 309, 310, 313, 333, 335, 347, 352, 354, 358, 363, 371, 388, 388], "ζ = 1/4*": [14, 15, 19, 33, 38, 41, 68, 70, 70, 73, 77, 81, 93, 95, 99, 103, 103, 103, 133, 133, 156, 157, 204, 204, 208, 211, 213, 214, 219, 220, 229, 230, 233, 236, 238, 240, 261, 262, 263, 263, 267, 273, 274, 276, 300, 301, 303, 309, 310, 311, 335, 335, 348, 351, 355, 358, 364, 370, 388, 388], "ζ = 1/2": [26, 26, 28, 28, 34, 34, 65, 65, 72, 72, 79, 79, 98, 98, 101, 101, 101, 101, 133, 133, 157, 157, 204, 204, 210, 210, 212, 212, 220, 220, 230, 230, 235, 235, 240, 240, 262, 262, 263, 263, 270, 270, 275, 275, 300, 300, 306, 306, 310, 310, 336, 336, 350, 350, 356, 356, 367, 367, 388, 388]}}, "density_of_states": {"bin_width_cm-1": 20, "percent_of_modes": [0, 2, 2, 5, 8, 6, 4, 4, 2, 1, 9, 10, 5, 11, 5, 9, 6, 7, 2, 0]}, "mean_frequency_cm-1": 217, "mean_frequency_by_element_cm-1": {"Sc": 222, "As": 146, "S": 239}, "debye_temperature_of_the_mean_frequency_K": 416, "widest_gap_cm-1": 0, "zero_point_energy_meV_per_atom": 40.3, "vibrational_free_energy_meV_per_atom": {"50 K": 40, "100 K": 37, "200 K": 22, "298 K": -4, "600 K": -122, "1000 K": -337}, "vibrational_entropy_J_per_K_mol_atoms": {"50 K": 3.0, "100 K": 8.8, "200 K": 20.2, "298 K": 28.7, "600 K": 45.2, "1000 K": 57.7}, "isochoric_heat_capacity_J_per_K_mol_atoms": {"50 K": 5.1, "100 K": 12.3, "200 K": 20.0, "298 K": 22.5, "600 K": 24.3, "1000 K": 24.7}, "isochoric_specific_heat_at_298_K_J_per_g_K": 0.52, "mean_on_site_force_constant_N_per_m": {"Sc": 156, "As": 136, "S": 120}, "rms_displacement_along_one_axis_at_298_K_Å": null, "rms_displacement_along_one_axis_at_0_K_Å": null, "rms_displacement_by_axis_at_298_K_Å": null}, "ground_state": {"method": "r²SCAN+rVV10", "program": "dft", "energy_above_hull_meV_per_atom": 48, "magnetic_order": "none"}, "notes_on_the_results": {"notes": ["No mode is imaginary at the wavevectors that were calculated. Between them the interpolation dips to 11i cm⁻¹ in a few modes, which is probably its own error.", "The optical frequencies at Γ are without the shift of the longitudinal modes, which takes none above the highest.", "The zone's boundary is listed only where a wave doubles the cell. The softest mode there has 43% of its kinetic energy on S, 37% on As and 19% on Sc, and moves the atoms mostly along a.", "The spectrum has no gap wider than 6 cm⁻¹.", "The displacements are unsettled and may be far off, and the sums at 50 to 200 K are less sure than the rest, since they rest on the longest waves, which the interpolation makes too soft.", "The remaining notes are on the crystal's structure and ground state.", "At its size, the gap in r²SCAN+rVV10 is typically 20 to 40% too narrow, by our tests, and can be under half the real one."]}, "run_times": {"this_property": ["r²SCAN+rVV10 single point (20 atoms, 64 k-points): 31 s on 4 vCPUs (AMD EPYC).", "r²SCAN+rVV10 single point, 82 runs: from 19 s (20 atoms, 64 k-points) to 68 s (40 atoms, 32 k-points) on 16 vCPUs (AMD EPYC), summing to 52 min.", "r²SCAN DFPT permittivity and Born charges with their ground state (20 atoms, 60 k-points, further k-points of its own for the field's response): 1.7 min on 16 vCPUs (AMD EPYC).", "phonopy, phonon spectrum and thermal properties from given force constants (20 atoms): 4 s on 4 vCPUs (AMD EPYC).", "phonopy, phonon density of states from given force constants (20 atoms): 2 s on 4 vCPUs (AMD EPYC).", "phonopy, phonon dispersion from given force constants (20 atoms): 2 s on 4 vCPUs (AMD EPYC).", "Together these used 14 vCPU-hours."]}}